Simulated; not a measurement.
{"formula": "BaCaZnP2", "space_group": "Cmc2_1", "property": "point defect", "of": {"defect": "Ca on Ba's site"}, "method": {"name": "HSE06 supercell at one k-point, with the atoms held where r²SCAN+rVV10 left them after a search in PBEsol, and corrected for its size", "program": "VASP 6.6.1, with our DFT code for the band gap and the permittivities, and pydefect 0.10.1 for the correction"}, "notes": ["Charges from +2 to −2 were calculated, in a supercell of 50 atoms whose images lie 10.9 Å apart. There, at one mean-value k-point, away from Γ, VASP relaxed 17 defect structures with PBEsol, and then, with r²SCAN+rVV10, the best at each charge that the defect held. A relaxation stops, often at its first step in the second functional, once it is predicted to gain under 4 meV more in the first or 8 meV in the second, and that gain is counted. One that runs out of steps may have up to 50 meV left. The size correction (after Kumagai and Oba) uses a static permittivity of 15.6 to 18.4 by axis.", "VASP then ran HSE06 on one of the defect's structures and on the perfect cell, with the atoms held. Those are the states that were stable in r²SCAN or might become so, and the hybrid hasn't tested any other charge. The valence-band top is the perfect cell's highest level, moved by r²SCAN's step from its k-point to the true top, and the gap of 1.2 eV is HSE06's by our DFT code.", "An electron that might trap itself beside it wasn't sought. Only the nearest neighbours are listed, so longer bonds may be left out."], "caution": "The crystal's structure or ground state is in some doubt; see the notes after the results.", "values": {"host_band_gap_eV": 1.19, "stable_charges": [0], "transition_levels": []}, "structure": {"cell": {"a": 4.205, "b": 16.826, "c": 6.932}, "sites": [["Ba", "4a", 0, 0.2021, 0], ["Ca", "4a", 0, 0.0251, 0.2988], ["Zn", "4a", 0, 0.4114, 0.1404], ["P", "4a", 0, 0.1563, 0.5543], ["P", "4a", 0, 0.446, 0.5078]], "relaxed_in": "r²SCAN+rVV10", "starting_structure": "a calculated one from the Open Quantum Materials Database"}, "ground_state": {"method": "r²SCAN+rVV10", "program": "our DFT code", "energy_above_hull_meV_per_atom": 0, "magnetic_order": "none"}, "notes_on_the_results": {"notes": ["The defect is neutral at every Fermi level, with no level found in the gap. No positive state was found to be stable in the gap. No negative state was found to be stable in the gap.", "Counting from the valence-band top, the study from r²SCAN+rVV10's energies, in the same gap, has no level in the gap.", "At a charge of 0, it has 5 P at 2.94 to 3.19 Å, 1 Ca at 3.55 Å and 3 Zn at 3.62 to 3.77 Å, where Ba had 5 P at 3.18 to 3.26 Å, 1 Ca at 3.63 Å and 3 Zn at 3.65 to 3.78 Å.", "The remaining notes are on the crystal's structure and ground state.", "At its size, the gap in r²SCAN+rVV10 is typically 20 to 40% too narrow, by our tests, and can be under half the real one."], "on_the_method": {"known_error": "This sort of defect wasn't checked systematically, but donors' levels deeper than 0.1 eV were 0.3 eV from measured ones on average, and anion vacancies' 0.5 eV."}}, "run_times": {"this_property": ["Our DFT code, r²SCAN single point, 2 runs (10 atoms): 11 s (48 k-points) and 21 s (162 k-points) on 4 vCPUs (AMD EPYC).", "Our DFT code, r²SCAN single point with band energies (10 atoms, 135 k-points, bands at 99 k-points): 15 s on 16 vCPUs (AMD EPYC).", "Our DFT code, r²SCAN single point with band energies (10 atoms, 135 k-points, bands at 8 k-points): 18 s on 4 vCPUs (AMD EPYC).", "Our DFT code, HSE06 single point (10 atoms, 80 k-points): 99 s on 16 vCPUs (AMD EPYC).", "Our DFT code, r²SCAN single point with band energies (10 atoms, 135 k-points, bands at 4 k-points): 17 s on 4 vCPUs (AMD EPYC).", "Our DFT code, r²SCAN DFPT Γ-point phonons, permittivity and Born charges with their ground state (10 atoms, 135 k-points, further k-points of its own for the field's response): 72 s on 16 vCPUs (AMD EPYC).", "pydefect, finite-size charge corrections, 14 runs: 1 to 2 s each on 4 vCPUs (AMD EPYC), summing to 20 s.", "Its runs, timed or not, include those on the perfect crystal, and the semilocal search for the defect's structures."]}}